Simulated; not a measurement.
{"formula": "RhZn2Al", "space_group": "I-4m2", "property": "electric field gradients and quadrupole couplings", "method": {"name": "r²SCAN", "program": "dft", "known_error": "In our tests on 74 crystals, 83 quadrupole couplings of various elements lay typically 10% from the measured ones, and within 25% four times in five, though small ones can be far off."}, "notes": ["The gradients are for atoms at rest. Vzz is the tensor's principal value of largest size. A coupling is the size of eQVzz/h, for the isotope's tabulated quadrupole moment Q (Stone, IAEA, INDC(NDS)-0833, 2021). A site's number counts its element's sites in the structure's order."], "caution": "Some of these results are doubtful; see the notes after them.", "structure": {"cell": {"a": 3.733, "c": 7.83}, "sites": [["Rh", "2a", 0, 0, 0], ["Zn", "2b", 0, 0, 0.5], ["Zn", "2c", 0, 0.5, 0.25], ["Al", "2d", 0, 0.5, 0.75]], "relaxed_in": "r²SCAN", "starting_structure": "a calculated one from the Alexandria database"}, "values": {"sites": {"Rh": {"Vzz_1e21_V_per_m2": -4.32, "asymmetry": 0.0}, "Zn1": {"Vzz_1e21_V_per_m2": 6.23, "asymmetry": 0.0, "isotope": "67Zn", "quadrupole_coupling_size_MHz": 18.4, "highest_NQR_line_MHz": 5.52}, "Zn2": {"Vzz_1e21_V_per_m2": -3.12, "asymmetry": 0.0, "isotope": "67Zn", "quadrupole_coupling_size_MHz": 9.2, "highest_NQR_line_MHz": 2.76}, "Al": {"Vzz_1e21_V_per_m2": -1.19, "asymmetry": 0.0, "Vzz_axis": "along c", "isotope": "27Al", "quadrupole_coupling_size_MHz": 4.24, "highest_NQR_line_MHz": 1.27}}}, "ground_state": {"method": "r²SCAN", "program": "dft", "energy_above_hull_meV_per_atom": 86, "magnetic_order": "none"}, "notes_on_the_results": {"notes": ["By Löwdin's projections, Al's p orbital along the axis of Vzz holds 1.04 electrons, and the two across it 0.97 each on average. These counts move charge from anions to cations, so they compare only between sites with like neighbours, and to about 0.03 electron. In our tests an imbalance of under 0.2 electron followed the gradient poorly.", "At Rh, Zn1 and Zn2, a coarser mesh of k-points may change the gradient by up to a quarter, or by 0.04 × 10²¹ V/m² where it is small."]}, "run_times": {"this_property": ["r²SCAN single point with electric field gradients (4 atoms, 18,000 k-points): 34 s on 16 vCPUs (Intel Xeon).", "r²SCAN single point with electric field gradients (4 atoms, 7,776 k-points): 47 s on 4 vCPUs (Intel Xeon).", "r²SCAN single point (4 atoms, 3,888 k-points): 30 s on 4 vCPUs (Intel Xeon).", "Together these used 14 vCPU-minutes."]}}